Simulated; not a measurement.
{"material": "R-3m Y₂C(0001) on P6₃/mmc Co(0001)", "family": "joints between two conductors", "design": {"substrate": "Co", "film": "Y2C", "fit": 1}, "method": "One abrupt interface between two stoichiometric slabs in vacuum, at 0 K, with the film strained to the substrate. Indices are on the axes of each space group's standard setting. Each crystal was relaxed beforehand in r²SCAN+rVV10 in VASP. The learned potential PET-MAD ranked its faces and endings, and with D3 chose the arrangement, and but for magnetic metals and some other magnets set the film's thinning and inner displacements and each slab's far face, which DFT holds as they are. r²SCAN+rVV10 in our DFT code (PAW, 480 eV, dipole correction) relaxed up to 6 Å on each side of the interface, and the same atoms of each slab alone, for up to three pairs of endings. The values are those of the pair with the highest work of separation less the cost of its two cuts, which is the potential's less what the bare slabs gain in DFT.", "check_against_measurements": {"summary": "The works were compared with published values for 30 pairs. The 6 pairs of solid elements, whose values rest on estimated surface energies, were 0.27 J/m² off (root mean square), but the 24 of a metal on a carbide, nitride or boride, mostly measured as liquid drops and then raised by 28% (the median by which the solid metals' calculated surface energies exceed their liquids' measured surface tensions), were 1.3 J/m² too high on average, and their differences hardly beat predicting none (1.15 against 1.26 J/m²). The work functions of 41 faces, nearly all of elements, were 0.31 eV off, and 0.11 eV too low on average. Works between other compounds, and the distance, are unchecked. About a fifth of the library was added after this comparison: most of its magnets, ordered alloys and semimetals, every crystal of over 24 atoms, and those with Pr, Nd or a noble gas.", "properties": {"work of separation": {"bar": "missed, with an error in a change of 1.18 J/m², against a bar of 0.45 and 1.44 for predicting no change", "least_change_taken_as_resolved": "1.45 J/m²"}, "contact potential": {"bar": "missed, with an error in a change of 0.41 eV, against a bar of 0.30 and 0.82 for predicting no change", "least_change_taken_as_resolved": "0.45 eV"}}}, "warnings": ["Nothing tests how far the two crystals would react in time, or whether this interface could be grown. Other faces, endings or oxygen contents can give very different values."], "substrate": {"formula": "Co", "space_group": "P6_3/mmc", "lattice_lengths_A": [2.466, 2.466, 4.003], "face": "(0001)", "cells_in_the_ending": 1, "outer_planes_before_relaxing": "Co, Co at 2.0 Å", "bare_work_function_eV": 5.08}, "film": {"formula": "Y2C", "space_group": "R-3m", "lattice_lengths_A": [3.61, 3.61, 18.305], "face": "(0001)", "cells_in_the_ending": 1, "outer_planes_before_relaxing": "Y, C at 1.3 Å, Y at 2.7 Å", "on_the_relaxed_bare_face": "each element's outermost atom lies at a depth of 0.0 Å for Y and 1.2 Å for C", "note": "The lattice lengths are the unstrained crystal's, and the bare levels the strained film's.", "bare_work_function_eV": 3.89}, "fit": "4 cells of Y₂C(0001) on 9 of Co(0001), with [11-20] along [11-20], in 47.4 Å² and 78 atoms; the film is strained by +2.5% and +2.5% in the plane and −1.5% along its normal", "values": {"work_of_separation_J_per_m2": 3.31, "shortest_distance_across_A": 2.73, "contact_potential_eV": -1.19}, "standard_errors": {}, "definitions": {"work_of_separation_J_per_m2": "The energy to part the interface into two relaxed slabs, with the film still strained.", "shortest_distance_across_A": "The shortest distance between an atom of the substrate and one of the film.", "contact_potential_eV": "The film's work function less the substrate's, on the bare faces that join."}, "search": ["the learned potential PET-MAD, with D3's dispersion, relaxed 32 placings, and has a work of separation of 3.88 J/m² for this one", "Co ends, before relaxing and in one cell of its face, in Co, Co at 2.0 Å", "Y₂C ends, before relaxing and in one cell of its face, in Y, C at 1.3 Å, Y at 2.7 Å", "the potential has no spin, and was given Ni in place of Co", "in the search, ferromagnetic Co kept its bulk's structure throughout"], "other_endings": [], "bonding": "shortest distance across 2.73 Å (Y–Co, the film's atom first); contacts within 1.17 times their covalent radii and 0.7 Å of both atoms' shortest: Y–Co 31.6 per nm² at 2.73–3.57 Å", "structure": {"cell_A": [[7.399, 0.0, 0.0], [-3.699, 6.408, 0.0], [0.0, 0.0, 34.56]], "symbols": "Co Co Co Co Co Co Co Co Co Co Co Co Co Co Co Co Co Co Co Co Co Co Co Co Co Co Co Co Co Co Co Co Co Co Co Co Co Co Co Co Co Co Co Co Co Co Co Co Co Co Co Co Co Co Y C Y Y C Y Y C Y Y C Y Y C Y Y C Y Y C Y Y C Y", "substrate_atoms": 54, "positions_from_the_learned_potential_A": [[-0.0, 1.42, 6.71], [1.23, 0.71, 8.71], [-0.0, 1.42, 10.71], [1.23, 0.71, 12.72], [-0.0, 1.42, 14.72], [1.23, 0.71, 16.72], [-1.23, 3.56, 6.71], [-0.0, 2.85, 8.71], [-1.23, 3.56, 10.71], [-0.0, 2.85, 12.72], [-1.23, 3.56, 14.72], [-0.0, 2.85, 16.72], [-2.47, 5.7, 6.71], [-1.23, 4.98, 8.71], [-2.47, 5.7, 10.71], [-1.23, 4.98, 12.72], [-2.47, 5.7, 14.72], [-1.23, 4.98, 16.72], [2.47, 1.42, 6.71], [3.7, 0.71, 8.71], [2.47, 1.42, 10.71], [3.7, 0.71, 12.72], [2.47, 1.42, 14.72], [3.7, 0.71, 16.72], [1.23, 3.56, 6.71], [2.47, 2.85, 8.71], [1.23, 3.56, 10.71], [2.47, 2.85, 12.72], [1.23, 3.56, 14.72], [2.47, 2.85, 16.72], [-0.0, 5.7, 6.71], [1.23, 4.98, 8.71], [-0.0, 5.7, 10.71], [1.23, 4.98, 12.72], [-0.0, 5.7, 14.72], [1.23, 4.98, 16.72], [4.93, 1.42, 6.71], [6.17, 0.71, 8.71], [4.93, 1.42, 10.71], [6.17, 0.71, 12.72], [4.93, 1.42, 14.72], [6.17, 0.71, 16.72], [3.7, 3.56, 6.71], [4.93, 2.85, 8.71], [3.7, 3.56, 10.71], [4.93, 2.85, 12.72], [3.7, 3.56, 14.72], [4.93, 2.85, 16.72], [2.47, 5.7, 6.71], [3.7, 4.98, 8.71], [2.47, 5.7, 10.71], [3.7, 4.98, 12.72], [2.47, 5.7, 14.72], [3.7, 4.98, 16.72], [2.69, 6.29, 27.85], [0.84, 5.22, 26.6], [4.54, 0.95, 25.22], [0.83, 5.23, 21.79], [4.54, 0.95, 20.59], [2.69, 6.28, 19.12], [-1.01, 6.29, 27.85], [-2.86, 5.22, 26.6], [0.85, 0.95, 25.22], [-2.86, 5.23, 21.79], [0.84, 0.96, 20.57], [-1.02, 6.29, 19.11], [4.54, 3.09, 27.85], [2.69, 2.02, 26.6], [2.69, 4.16, 25.22], [2.68, 2.01, 21.79], [2.68, 4.16, 20.59], [4.53, 3.1, 19.14], [0.84, 3.09, 27.85], [-1.01, 2.02, 26.6], [-1.0, 4.16, 25.22], [-1.01, 2.02, 21.79], [-1.02, 4.16, 20.59], [0.86, 3.1, 19.12]], "relaxed_positions_A": [[0.0, 1.42, 6.71], [1.23, 0.71, 8.71], [0.0, 1.42, 10.71], [1.24, 0.71, 12.67], [0.02, 1.41, 14.71], [1.21, 0.72, 16.74], [-1.23, 3.56, 6.71], [0.0, 2.85, 8.71], [-1.23, 3.56, 10.71], [0.01, 2.84, 12.67], [-1.23, 3.58, 14.69], [-0.03, 2.84, 16.62], [-2.47, 5.7, 6.71], [-1.23, 4.98, 8.71], [-2.47, 5.7, 10.71], [-1.23, 4.99, 12.67], [-2.47, 5.7, 14.76], [-1.23, 4.94, 16.7], [2.47, 1.42, 6.71], [3.7, 0.71, 8.71], [2.47, 1.42, 10.71], [3.7, 0.71, 12.67], [2.46, 1.42, 14.76], [3.74, 0.74, 16.69], [1.23, 3.56, 6.71], [2.47, 2.85, 8.71], [1.23, 3.56, 10.71], [2.47, 2.84, 12.68], [1.25, 3.57, 14.75], [2.49, 2.84, 16.74], [0.0, 5.7, 6.71], [1.23, 4.98, 8.71], [0.0, 5.7, 10.71], [1.24, 4.98, 12.68], [0.0, 5.69, 14.76], [1.22, 4.99, 16.77], [4.93, 1.42, 6.71], [6.17, 0.71, 8.71], [4.93, 1.42, 10.71], [6.17, 0.71, 12.67], [4.92, 1.41, 14.69], [6.16, 0.75, 16.62], [3.7, 3.56, 6.71], [4.93, 2.85, 8.71], [3.7, 3.56, 10.71], [4.93, 2.85, 12.67], [3.68, 3.57, 14.73], [4.95, 2.83, 16.57], [2.47, 5.7, 6.71], [3.7, 4.98, 8.71], [2.47, 5.7, 10.71], [3.71, 4.98, 12.68], [2.47, 5.68, 14.75], [3.71, 4.97, 16.74], [2.69, 6.29, 27.94], [0.84, 5.22, 26.69], [4.55, 0.95, 25.31], [0.84, 5.22, 21.89], [4.55, 0.96, 20.64], [2.69, 6.27, 19.24], [-1.01, 6.29, 27.94], [-2.86, 5.22, 26.69], [0.85, 0.95, 25.31], [-2.85, 5.22, 21.89], [0.84, 0.95, 20.64], [-1.0, 6.29, 19.24], [4.54, 3.09, 27.94], [2.69, 2.02, 26.69], [2.7, 4.16, 25.31], [2.69, 2.02, 21.9], [2.7, 4.15, 20.66], [4.53, 3.09, 19.26], [0.84, 3.09, 27.94], [-1.01, 2.02, 26.69], [-1.0, 4.16, 25.31], [-1.0, 2.02, 21.89], [-1.01, 4.15, 20.65], [0.86, 3.1, 19.24]], "largest_force_eV_per_A": 0.04}, "run_times": ["structure search with the learned potential PET-MAD and D3 (78 atoms): 79 s on 16 vCPUs (Intel Xeon).", "r²SCAN+rVV10 relaxation of a slab in our DFT code, 2 runs (54 to 78 atoms): 381 to 3,229 s each on 16 vCPUs (AMD EPYC, Intel Xeon).", "r²SCAN+rVV10 single point of a slab in our DFT code (78 atoms): 811 s on 60 vCPUs (Intel Xeon).", "r²SCAN+rVV10 single point of a slab in our DFT code (54 atoms): 423 s on 16 vCPUs (AMD EPYC).", "r²SCAN+rVV10 relaxation of a slab in our DFT code (24 atoms): 341 s on 16 vCPUs (Intel Xeon).", "r²SCAN+rVV10 single point of a slab in our DFT code (24 atoms): 85 s on 16 vCPUs (Intel Xeon).", "a step, with no result as it stopped with an error, 2 runs: 1,518 to 3,934 s each on 16 vCPUs (Intel Xeon)."]}